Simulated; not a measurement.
{"formula": "Ag3Cl3F2", "space_group": "Cm", "property": "band gap", "method": {"name": "HSE06, without phonons or spin–orbit coupling, but for the values that name the coupling", "program": "dft", "known_error": "In our one test on a compound with trivalent Cu, Ag or Au, the mixed-valent AgO, HSE06's gap was a few tenths of an eV narrower than the measured one, though it often overstates other metals' gaps between d levels."}, "notes": ["HSE06's band edges were sought on its k-mesh, at points where the ground state's bands lie at or near their edges, and where its own levels pointed to a narrower gap. So a place that symmetry doesn't fix is usually taken from those bands, and is only rough.", "The change that spin–orbit coupling makes to the gap is from HSE06 made self-consistent with it.", "Coordinates of k are in the reciprocal axes of the conventional cell."], "structure": {"cell": {"a": 12.318, "b": 4.943, "c": 11.898, "beta": 90.88}, "sites": [["Ag", "2a", 0, 0, 0], ["Ag", "2a", 0.0236, 0, 0.4015], ["Ag", "2a", 0.0529, 0, 0.713], ["Ag", "2a", 0.6628, 0, 0.2206], ["Ag", "2a", 0.703, 0, 0.9006], ["Ag", "2a", 0.7331, 0, 0.5176], ["Cl", "2a", 0.0728, 0, 0.1964], ["Cl", "2a", 0.2036, 0, 0.5057], ["Cl", "2a", 0.6401, 0, 0.703], ["Cl", "2a", 0.8032, 0, 0.0765], ["Cl", "2a", 0.8374, 0, 0.3384], ["Cl", "2a", 0.8818, 0, 0.8228], ["F", "2a", 0.139, 0, 0.879], ["F", "2a", 0.5602, 0, 0.9938], ["F", "2a", 0.5771, 0, 0.3765], ["F", "2a", 0.9511, 0, 0.5641]], "relaxed_in": "r²SCAN", "starting_structure": "a calculated one from the Alexandria database"}, "values": {"band_gap_eV": 0.25, "gap_type": "indirect", "valence_top_at": "zone-boundary point k = (0.5, 0.5, −0.5)", "conduction_bottom_at": "zone-boundary point k = (1, 0, −0.5)", "least_direct_gap_eV": 0.41, "least_direct_gap_at": "near k = (0.08, 0.34, 0.48)", "band_gap_with_spin_orbit_eV": 0.22, "valence_top_with_spin_orbit_at": "near k = (0.15, 0.4, 0.48)", "conduction_bottom_with_spin_orbit_at": "near k = (0.54, 0, 0.46)", "least_direct_gap_with_spin_orbit_eV": 0.39}, "ground_state": {"method": "r²SCAN", "program": "dft", "energy_above_hull_meV_per_atom": 53, "band_gap_eV": 0.08, "magnetic_order": "none"}, "notes_on_the_results": {"notes": ["In hindsight, the test on AgO probably shows no error of HSE06's."]}, "run_times": {"this_property": ["HSE06 single point with band energies, 4 runs (16 atoms, 60 k-points): from 83 s (bands at 17 k-points) to 1.7 min (bands at 16 k-points) on 32 vCPUs (Intel Xeon), summing to 6.2 min.", "HSE06 single point with band energies, 8 runs (16 atoms): from 57 s (15 k-points, bands at 15 k-points) to 89 s (30 k-points, bands at 15 k-points) on 16 vCPUs (Intel Xeon), summing to 9.5 min.", "HSE06 single point (16 atoms, 60 k-points): 55 s on 32 vCPUs (Intel Xeon).", "HSE06 single point, 2 runs (16 atoms): 17 s (15 k-points) and 34 s (30 k-points) on 16 vCPUs (Intel Xeon).", "r²SCAN+SOC single point with band energies (16 atoms, 80 k-points, with a search for the band edges over many further k-points): 2.4 min on 16 vCPUs (Intel Xeon).", "HSE06+SOC single point with band energies, 3 runs (16 atoms, 30 k-points): from 9.5 min (bands at 4 k-points) to 25 min (bands at 15 k-points) on 16 vCPUs (Intel Xeon), summing to 55 min.", "Together these used 22 vCPU-hours."]}}